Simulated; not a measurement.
{"formula": "Sc2TeSe2", "space_group": "Immm", "property": "point defect", "of": {"defect": "interstitial Sc"}, "method": {"name": "r²SCAN+rVV10 supercell at one k-point, searched from several starting structures in PBEsol, corrected for its size, and set against HSE06's band edges", "program": "VASP 6.6.1, with our DFT code for the band edges and the permittivity, and pydefect 0.10.1 for the correction"}, "notes": ["Charges from +3 to −1 were calculated, in a supercell of 50 atoms whose images lie 11.4 Å apart. There, at one mean-value k-point, away from Γ, VASP relaxed 13 defect structures with PBEsol, and then, with r²SCAN+rVV10, the best at each charge that the defect held. A relaxation stops, often at its first step in the second functional, once it is predicted to gain under 4 meV more in the first or 8 meV in the second, and that gain is counted. One that runs out of steps may have up to 50 meV left. The size correction (after Kumagai and Oba) uses a static permittivity of 17 to 25 by axis.", "The remaining notes are on the crystal's structure and ground state.", "Without spin–orbit coupling, a narrow gap in r²SCAN+rVV10 of a compound of Sb, Te, Hg or Tl can be too wide as well as too narrow.", "With spin–orbit coupling a gap in r²SCAN+rVV10 is usually too narrow, so it needn't be nearer the real one than the gap without."], "caution": "Some of these results are doubtful; see the notes after them.", "values": {"host_band_gap_eV": 1.34, "stable_charges": [3, 2, 1, 0], "further_charges_may_be_stable": true, "transition_levels": [{"charges": "+3/+2", "above_valence_band_eV": 1.08, "below_conduction_band_eV": 0.25}, {"charges": "+2/+1", "above_valence_band_eV": 1.27, "below_conduction_band_eV": 0.07}, {"charges": "+1/0", "above_valence_band_eV": null, "below_conduction_band_eV": null}], "formation_energy_with_fermi_level_at_valence_band_top_eV": {"+3": -2.26, "+2": -1.18, "+1": 0.1, "0": 1.42}, "formation_energy_with_fermi_level_in_mid_gap_eV": -0.25, "growth_for_these_energies": {"favours_the_defect": "most", "chemical_potentials_from_elements_at_0_K_eV": {"Sc": -2.06}, "in_equilibrium_with": ["the phases into which the crystal would decompose, in its place", "solid Sc₂Se₃ from the Materials Project", "solid Sc₃Se₄ (structure by analogy)"]}, "opposite_growth": {"chemical_potentials_from_elements_at_0_K_eV": {"Sc": -3.6}, "in_equilibrium_with": ["the phases into which the crystal would decompose, in its place", "elemental Te", "solid Sc₂Te₃ from the Materials Project"], "adds_to_formation_energy_eV": 1.55}, "unpaired_electrons": {"+3": 0, "+2": 1, "+1": null}}, "structure": {"cell": {"a": 3.96, "b": 5.354, "c": 12.522}, "sites": [["Sc", "4i", 0, 0, 0.1687], ["Te", "2b", 0, 0.5, 0.5], ["Se", "4j", 0.5, 0, 0.3142]], "relaxed_in": "r²SCAN+rVV10", "starting_structure": "a calculated one, made by putting other elements into a structure from the Materials Project or the Crystallography Open Database and relaxing it with the learned potential PET-OMat"}, "ground_state": {"method": "r²SCAN+rVV10", "program": "our DFT code", "energy_above_hull_meV_per_atom": 33, "magnetic_order": "none"}, "notes_on_the_results": {"notes": ["Aligned by the mean electrostatic potential, HSE06's valence-band top lies 0.16 eV below r²SCAN+rVV10's, and its conduction-band bottom 0.26 eV above r²SCAN+rVV10's, whose gap is 0.91 eV with the supercell's settings. These values leave out spin–orbit coupling, which narrows the ground state's gap by 0.15 eV. Unless it is said below, a deep level stays put while those edges move, so its depth changes by that edge's shift.", "The level (+1/0) is shallow: no deeper state of its electron was found by a search that began in PBEsol, and a hydrogen-like model with a calculated band mass of 0.57 free-electron masses binds it by roughly 0.018 eV. At a charge of +2 and +1 the electron has a wide orbital made of the band's own states, so that electron's energy is counted from the conduction-band bottom, and moves with it from r²SCAN to HSE06. It isn't clear whether one of its orbitals shifts with a band edge from r²SCAN to HSE06, which leaves its donor level and its acceptor level unsettled.", "At a charge of +3, it has 4 Se at 2.83 Å and 2 Te at 2.91 Å. At a charge of +2, with one unpaired electron and 34% of the atoms' spin on one Sc, it has 4 Se at 2.85 Å and 2 Te at 2.95 Å. At a charge of +1, it has 4 Se at 2.85 Å and 2 Te at 2.95 Å.", "These energies put the crystal 33 meV per atom above its competing phases of other formulas, so it is taken as level with them, which narrows the chemical potentials' range or fixes them. From its element at 0 K, whatever else that would form, it costs 2.06 eV less.", "The following capture's numbers are only for information, and aren't settled, since a carrier has a wide orbital, which so small a cell confines. At a charge of +2 the defect can capture a hole from the valence-band top, which frees 1.08 eV. The atoms then move, by 1.3 amu^½ Å in mass-weighted distance, and give 0.23 eV to phonons, so the emission peaks at 0.86 eV. Of that relaxation, 0.15 eV is the correction for the cell's size, mostly for the ions' polarisation beyond it. The motion and its forces are only those within the cell. They relax too little within the cell for the phonons' energy to be told from noise, but by a classical estimate the band is 0.25 eV wide at half its height at 300 K. As it came, that energy is 24 meV, for a Huang–Rhys factor of 9.3, which is only for information. The two states' parabolas cross 0.82 eV up, which is the classical barrier to capture without light. Any error in HSE06's gap passes into these energies.", "Where Sc has a partly filled d or f shell, its levels are less sure, since r²SCAN misplaces such a shell. The spin isn't settled, since with two unpaired electrons the charge of +1 lies only about 0.03 eV higher than with none.", "These numbers aren't settled, and are only for information. Counted from the valence-band top, the runs put the level (+1/0) at 1.32 eV.", "With the Fermi level less than 0.75 eV above the valence-band top its energy is below zero, so it would form until it had pushed the Fermi level back.", "The charge +2 is stable by only 0.09 eV, which is within this method's error, so it may not be stable at all. Each charge's spin was chosen at a k-point that splits degenerate levels, and in PBEsol unless another came close there, so a higher one may be the true one. Only its likeliest places were calculated, so a lower one may have been missed. Only the nearest neighbours are listed, so longer bonds may be left out."], "on_the_method": {"known_error": "This sort of defect wasn't checked systematically, but donors' levels deeper than 0.1 eV were 0.4 eV from measured ones on average, and anion vacancies' 0.6 eV; formation energies were 0.5 eV off for Schottky and Frenkel pairs, nearly all in halides, and a like calculation of neutral oxygen vacancies was 0.8 eV off."}}, "run_times": {"this_property": ["Our DFT code, r²SCAN single point, 2 runs (5 atoms): 7 s (72 k-points) and 12 s (320 k-points) on 4 vCPUs (AMD EPYC).", "Our DFT code, r²SCAN single point with band energies, 2 runs (5 atoms, 72 k-points): 8 s (bands at 28 k-points) and 10 s (bands at 78 k-points) on 4 vCPUs (AMD EPYC).", "Our DFT code, HSE06 single point with band energies (5 atoms, 135 k-points, bands at 6 k-points): 76 s on 16 vCPUs (AMD EPYC).", "Our DFT code, r²SCAN single point with band energies (5 atoms, 144 k-points, bands at 4 k-points): 7 s on 4 vCPUs (AMD EPYC).", "Our DFT code, r²SCAN DFPT Γ-point phonons, permittivity and Born charges with their ground state (5 atoms, 135 k-points, further k-points of its own for the field's response): 27 s on 16 vCPUs (AMD EPYC).", "pydefect, finite-size charge corrections, 17 runs: 2 to 4 s each on 4 vCPUs, summing to 45 s.", "Its runs, timed or not, include those on the perfect crystal, and any on an element, but not those behind its hull of competing phases."]}}